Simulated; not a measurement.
{"material": "amorphous Zr₈₅Ta₉Si₆ oxide", "nominal_atomic_percent": {"O": 67.16, "Si": 1.97, "Ta": 2.96, "Zr": 27.91}, "how_its_cells_were_made": "The learned potential PET-MAD-S 1.6 cooled 6 melts of about 99 atoms (starting temperature 3800 to 4300 K) at 83 to 95 K/ps, with its pressure corrected to DFT's, to 45% of their starting temperature, and then to 300 K in a few ps. VASP, in r²SCAN+rVV10 without spin, then relaxed each glass's atoms and volume at 0 K. Springs kept the hot anions from pairing. So fast a quench leaves more disorder than a real glass has, and the composition may really crystallise or unmix.", "cell": "Number 4 of 6. One cell's values scatter about the glass's.", "atoms_in_the_cell": {"O": 68, "Si": 2, "Ta": 4, "Zr": 27}, "structure": {"method": "A learned potential's quench, last relaxed in r²SCAN+rVV10 by our DFT code.", "cubic_cell_side_angstrom": 10.693, "positions_angstrom": {"O": [[0.9, 5.88, 2.96], [9.95, 1.54, 1.03], [7.79, 0.15, 4.68], [8.15, 5.2, 6.94], [7.82, 9.29, 7.38], [10.66, 8.39, 5.11], [10.2, 7.59, 7.69], [6.18, 3.04, 4.3], [1.76, 7.82, 9.11], [10.67, 0.94, 4.35], [9.06, 4.54, 1.51], [3.01, 5.3, 4.56], [1.18, 6.45, 6.25], [2.53, 0.76, 3.34], [7.98, 7.81, 5.5], [5.16, 6.68, 3.11], [0.26, 10.06, 9.75], [4.56, 0.26, 1.7], [1.45, 3.22, 4.54], [4.33, 2.82, 0.6], [9.28, 6.37, 4.0], [7.65, 9.64, 10.22], [5.09, 8.94, 5.41], [6.26, 9.03, 3.14], [7.1, 5.11, 3.35], [3.33, 8.13, 7.25], [6.07, 0.34, 6.67], [4.5, 0.71, 8.61], [10.48, 4.4, 6.06], [0.37, 7.4, 0.72], [3.28, 8.29, 1.86], [2.03, 0.37, 0.72], [6.95, 3.03, 1.81], [3.21, 5.23, 1.62], [6.21, 1.37, 10.33], [2.71, 9.68, 5.11], [7.42, 0.47, 2.1], [3.45, 9.43, 10.04], [2.37, 2.11, 9.53], [5.38, 9.13, 8.25], [4.82, 4.14, 9.09], [7.21, 5.11, 9.37], [6.71, 2.92, 7.67], [8.77, 9.02, 3.35], [2.29, 4.66, 8.13], [8.55, 0.72, 8.86], [4.66, 4.02, 6.23], [10.44, 2.55, 9.08], [8.2, 7.18, 1.71], [5.93, 5.46, 0.86], [5.98, 6.18, 5.67], [8.92, 2.22, 6.45], [5.46, 6.76, 8.22], [8.23, 2.94, 10.2], [0.54, 9.47, 2.18], [2.11, 10.47, 7.37], [3.92, 3.4, 3.2], [9.01, 7.43, 9.8], [3.53, 6.32, 10.17], [3.7, 1.49, 6.12], [0.87, 2.06, 6.66], [5.13, 0.7, 4.14], [10.38, 10.13, 7.13], [1.14, 4.86, 10.61], [5.43, 7.83, 0.08], [8.98, 3.22, 3.74], [1.14, 3.06, 1.89], [9.77, 4.89, 9.22]], "Si": [[8.03, 3.99, 2.64], [7.51, 10.1, 3.27]], "Ta": [[10.11, 2.68, 5.16], [4.37, 6.74, 1.36], [3.92, 7.84, 9.07], [2.06, 4.42, 2.95]], "Zr": [[8.15, 0.94, 0.27], [10.3, 3.53, 0.26], [4.1, 10.18, 6.87], [1.27, 8.49, 6.79], [0.19, 6.46, 9.58], [4.17, 9.78, 3.46], [9.1, 9.65, 5.6], [5.06, 4.85, 4.33], [2.97, 4.11, 9.93], [1.97, 0.93, 5.29], [9.68, 6.33, 5.99], [7.31, 7.15, 3.55], [9.24, 9.28, 8.87], [6.55, 0.16, 8.6], [0.87, 1.06, 8.5], [1.64, 9.06, 0.37], [7.24, 6.87, 10.61], [1.94, 4.61, 6.2], [5.23, 2.02, 2.58], [10.33, 7.57, 2.65], [8.73, 3.45, 8.18], [6.24, 3.66, 10.5], [3.89, 0.91, 10.51], [6.25, 8.0, 6.64], [5.63, 2.12, 5.94], [6.05, 4.95, 7.51], [0.83, 0.85, 2.25]]}}, "density": {"method": "The volume that VASP's r²SCAN+rVV10 gave after the learned potential's quench.", "known_error": "It was 4% from the measured density (root mean square) in 45 oxide glasses and dense films.", "g_per_cm3": 5.88}, "thermal_conductivity": {"method": "Calculated by the harmonic theory of Allen and Feldman, in r²SCAN+rVV10 without spin, by our plane-wave PAW DFT code. That relaxed the cell's atoms again at its volume, to 0.003 eV/Å, and found its force constants by perturbation theory, at 500 eV and Γ. They were interpolated to 4×4×4 wavevectors, with the long-ranged forces of the Born charges. A mode's diffusivity sums its couplings to the others by the heat flux, and we gave that sum's delta function a Gaussian's standard deviation of 1.2 meV, which is four spacings of the lower half of the modes. The modes have Bose–Einstein statistics, and the structure is frozen at every temperature. Anharmonicity, the long free paths of sound waves, any electrons' heat and a film's interfaces are left out.", "known_error": "It usually reads low, and it failed its check on films. For about 55 bulk oxide glasses at room temperature, it gave a median 0.8 of the measured value, and 0.65 to 1.1 for eight in ten. About a quarter of those were measured as diffusivities, which we multiplied by our own heat capacities. For 19 oxide and nitride films the median was 0.8 too, but that range was 0.5 to 1.6, and it predicted the changes between one laboratory's films no better than assuming none. In–Zn and In–Ga–Zn oxides read 0.45 to 0.75, and no oxide of Hf or Zr could be checked. Other temperatures are nearly unchecked, and the cold values can be much lower still, as Si₃N₄'s was at 100 K.", "at_300_k_w_per_m_k": 1.03, "along_x_y_and_z_at_300_k_w_per_m_k": [1.05, 1.04, 0.989], "by_temperature_w_per_m_k": {"100 K": 0.476, "150 K": 0.687, "200 K": 0.84, "250 K": 0.949, "300 K": 1.03, "400 K": 1.12, "500 K": 1.17, "600 K": 1.2}}, "dielectric_response": {"method": "Perturbation theory in r²SCAN+rVV10 by our DFT code, on a shifted 2×2×2 mesh, with the ions' part from the harmonic modes at Γ. One soft mode can dominate that part in a cell.", "known_error": "These weren't themselves checked against measurements. In 356 oxide cells both constants were a median 2% above those of a method in VASP, whose static constant erred by about 25% against measured oxides. That one was 1.6 to 1.8 times too high for five of nine films with much La or Zr, and only 0.4 to 0.6 of the four highest measured constants, those of Nb₂O₅, SrTa₂O₆, LaLuO₃ and a bismuth borate.", "electronic_dielectric_constant": 4.73, "static_dielectric_constant": 24.1, "mean_born_charges_e": {"O": -2.53, "Si": 3.87, "Ta": 6.12, "Zr": 5.19}}, "run_times": ["r²SCAN+rVV10 relaxation, perturbation theory with a field and Allen–Feldman sums in our DFT code (101 atoms): 557 s on 16 vCPUs (AMD EPYC)."]}